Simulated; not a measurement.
{"subject": "Diffusion of one Si adatom on Au(100)", "series": ["Adatoms on Au(100), in which the adatom changes", "Si adatoms on metals' fcc (100) faces, in which the substrate's metal changes"], "substrate": "The cell has Au₈₀ and one adatom, in 11.60 × 11.60 Å at 90°, and is 23.7 Å high. It was cut from the fcc crystal (a = 4.101 Å in r²SCAN+rVV10), with close-packed rows along x, and its lowest 32 atoms are held. The clean slab was relaxed in each semilocal method, also from one random shake, which found nothing lower by over 0.02 eV. No other reconstruction was tried, whatever the real face does.", "method": {"r²SCAN+rVV10": "Plane-wave PAW in the DFT code, with a cutoff of 450 eV (the middle of a smooth one), 3 × 3 k-points centred on Γ, Gaussian smearing of 0.15 eV extrapolated to zero, and a dipole correction. Sites and saddles were run without spin, unless a test of each found a lower magnetic state. Each site and saddle is converged to 0.03 eV/Å on DFT's own forces, and each saddle's DFT curvature along its path is negative or nearly zero, unless a doubt says otherwise. Forces had an SCF tolerance of 1e-6 eV an atom, which is looser than the default. Each energy had the default, and the program's search for lower electronic states.", "PBEsol": "Converged in the same way at its own lattice constant (-0.4%), with a cutoff of 420 eV. Its points began at r²SCAN+rVV10's, and it had no search of its own for other sites or paths.", "RPBE": "Converged in the same way at its own lattice constant (+2.4%), with a cutoff of 420 eV. Its points began at r²SCAN+rVV10's, and it had no search of its own for other sites or paths.", "search": "The learned potential PET-MAD-S v1.6.0, corrected to this case's 9 r²SCAN+rVV10 points, proposed the structures. From 5 unlike places it found 1 site and traced 1 path between sites. Exchange with the surface's atoms isn't covered. Every energy here is DFT's, but which sites a saddle joins, and the stability of each point in other directions, rest on that corrected potential.", "left_out": "The energies have no zero-point or thermal part, and no spin–orbit coupling. The cell is neutral, and the surface has no defects but those named."}, "known_errors": ["Against 87 measured barriers on flat faces, mostly of metals, r²SCAN+rVV10's median error is 26% (0.08 eV), more often too high than too low, which misses our mark of 20%. Between cases that share an adatom or a substrate and differ by over 0.1 eV, it has the right order in 169 of 186 pairs, with a mean error of 47% of the mean difference. The measurements have errors too, and those of different laboratories sometimes differ severalfold. On the 67 that all three have, the median errors are 25% in r²SCAN+rVV10, 26% in PBEsol and 19% in RPBE.", "Against 26 measured adsorption energies of metal atoms, nearly all on metals, r²SCAN+rVV10's median error is 26% (0.53 eV; always guessing the measured median gives 15%), and it binds too strongly in 21. That misses our mark of 10%.", "A harder search from other starts, begun on another potential, was made for 24 random cases of this sort. It changed none of 31 barriers by over 0.03 eV, and 2 more had a value in only one of the searches. Rearranged structures are only met by chance, and it met one over 0.1 eV below the usual search's lowest in 1 of those cases. In one its lowest site was 1.6 eV (20%) higher.", "In 15 random cases on flat metals, two more layers with a finer k-mesh and more vacuum changed barriers by a mean of 0.01 eV (2% of their mean size) and at most 0.03 eV, and adsorption energies by a mean of 0.04 eV (1% or less of their mean size) and at most 0.14 eV. In 1 case the larger cell gave no barrier. In one more the two cells' lowest sites were unlike structures, 2.8 eV apart.", "In 11 random cases on flat metals, a wider cell changed barriers by a mean of 0.01 eV (3% of their mean size) and at most 0.07 eV, and adsorption energies by a mean of 0.04 eV (1% of their mean size) and at most 0.11 eV. In one more the two cells' lowest sites were unlike structures, 1.1 eV apart."], "meanings": "An adsorption energy is from the clean slab and the free atom, and is negative where the atom binds. A barrier for hopping is the highest saddle on the lowest route that was found from the adatom's lowest site to a copy of it, less that site's energy. A structure counts as rearranged, and not as a site, if an atom of the slab has left its place, or if the adatom lies over 2 Å below where it would touch the slab from above (by covalent radii).", "energies_eV": {"barrier for hopping, in the easiest direction": {"r²SCAN+rVV10": 1.063, "PBEsol": 1.142, "RPBE": 0.975}, "adsorption energy": {"r²SCAN+rVV10": -5.187, "PBEsol": -5.538, "RPBE": -4.496}}, "agreement_between_methods": ["The barrier for hopping spans 0.167 eV among these 3 methods, or 16% of their mean size.", "The adsorption energy spans 1.042 eV among these 3 methods, or 21% of their mean size.", "They agree on the sign of each energy that more than one of them gives."], "rates_per_second": {"about": "At 25, 100, 250 and 400 °C, for crossing one copy of that saddle from the site that its barrier counts from, by transition-state theory with no tunnelling or recrossing. Every method takes r²SCAN+rVV10's prefactors, which treat the adatom alone, on a held slab, as a quantum harmonic oscillator. The prefactors haven't been checked against measurements, and an error of 0.1 eV in a barrier changes a rate 49-fold at 25 °C and 5.6-fold at 400 °C.", "hopping, in the easiest direction": {"prefactor": "5.1e12, 5.1e12, 5.0e12, 5.0e12 (from vibrations of 5.8, 8.5 and 8.5 THz at the site, and 9.1 and 9.1 THz across the saddle)", "r²SCAN+rVV10": "5.5e-6, 2.2e-2, 2.9e2, 5.5e4", "PBEsol": "2.5e-7, 1.9e-3, 5.0e1, 1.4e4", "RPBE": "1.7e-4, 3.4e-1, 2.0e3, 2.5e5", "fastest_over_slowest": "6.7e2, 1.8e2, 41, 18"}}, "routes_in_r²SCAN+rVV10": {"barrier for hopping, in the easiest direction": "Routes of this height span the whole plane. On the corrected potential one of them has 1 move, of 2.9 Å, and advances by (0.0, 2.9) Å."}, "sites_and_saddles_in_r²SCAN+rVV10": {"lowest site": {"place": "a fourfold hollow", "nearest_neighbours_A": "4 Au at 2.41", "height_over_the_clean_slab's_outermost_atom_A": 1.06, "most_displaced_atom_of_the_slab": "Au, by 0.20 Å", "adatom's_Bader_charge_e": 1.01, "adatom's_Hirshfeld_moment_muB": 0.0, "change_in_the_work_function_eV": -0.01, "atoms_around_the_adatom_A": "Si 0.00 0.00 0.00; Au -1.57 1.57 -0.96; Au -1.57 -1.57 -0.96; Au 1.57 -1.57 -0.96; Au 1.57 1.57 -0.96; Au 0.00 0.00 -3.06; Au 0.00 2.87 -3.06; Au -2.87 0.00 -3.06; Au 0.00 -2.87 -3.06; Au 2.87 0.00 -3.06"}, "saddle of the hop": {"energy_over_the_lowest_site_eV": 1.063, "place": "a bridge", "nearest_neighbours_A": "2 Au at 2.30", "height_over_the_clean_slab's_outermost_atom_A": 1.67, "most_displaced_atom_of_the_slab": "Au, by 0.24 Å", "adatom's_Bader_charge_e": 1.06, "adatom's_Hirshfeld_moment_muB": 0.0, "change_in_the_work_function_eV": -0.09, "adatom's_rough_share_of_the_motion_along_the_path": 0.9, "atoms_around_the_adatom_A": "Si 0.00 0.00 0.00; Au -1.68 0.00 -1.58; Au 1.68 0.00 -1.58; Au 1.45 -2.89 -1.65; Au 1.46 2.90 -1.65; Au -1.46 2.90 -1.65; Au -1.46 -2.90 -1.65; Au 0.00 1.42 -3.66; Au 0.00 -1.42 -3.66"}}, "clean_surface": {"work_function_eV": {"r²SCAN+rVV10": 5.12, "PBEsol": 5.16, "RPBE": 4.89}, "top_layer's_d_band_centre_from_the_Fermi_level_eV": {"r²SCAN+rVV10": {"Au": -3.55}}}, "free_atom": {"moment_muB": {"r²SCAN+rVV10": 2.0, "PBEsol": 2.0, "RPBE": 2.0}}, "run_times": ["r²SCAN+rVV10 relaxation of a bulk metal in the DFT code (1 atoms): 8 s on 8 vCPUs (AMD EPYC).", "r²SCAN+rVV10 relaxation of a clean slab (80 atoms): 464 s on 16 vCPUs (AMD EPYC).", "search for sites and paths on the learned potential PET-MAD-S v1.6.0 (81 atoms): 127 s on 8 vCPUs (Intel Xeon).", "r²SCAN+rVV10 single points that steer the search in the DFT code (81 atoms): 20 s on one H100.", "search for sites and paths on the learned potential PET-MAD-S v1.6.0, corrected to the DFT points so far, 2 runs (81 atoms): 209 to 230 s each on 8 vCPUs (Intel Xeon).", "r²SCAN+rVV10 points that settle a minimum, and its search for lower states, in the DFT code (81 atoms): 41 s on one H100.", "r²SCAN+rVV10 points that settle a saddle, and its search for lower states, in the DFT code (81 atoms): 50 s on one H100.", "r²SCAN+rVV10 single point of a clean slab, with the search for lower states, in the DFT code (80 atoms): 709 s on 16 vCPUs (Intel Xeon).", "r²SCAN+rVV10 states of a free atom in the DFT code (1 atoms): 172 s on 8 vCPUs (AMD EPYC).", "r²SCAN+rVV10 single points for the adatom's vibrations in the DFT code, 2 runs (81 atoms): 23 to 24 s each on one H100.", "PBEsol relaxation of a bulk metal in the DFT code (1 atoms): 7 s on 8 vCPUs (AMD EPYC).", "PBEsol relaxation of a clean slab, 2 runs (80 atoms): 29 to 380 s each on 16 vCPUs (AMD EPYC, Intel Xeon).", "PBEsol single point of a clean slab, with the search for lower states, in the DFT code (80 atoms): 315 s on 16 vCPUs (Intel Xeon).", "PBEsol states of a free atom in the DFT code (1 atoms): 39 s on 8 vCPUs (AMD EPYC).", "PBEsol points that settle a minimum, and its search for lower states, in the DFT code (81 atoms): 31 s on one H100.", "PBEsol points that settle a saddle, and its search for lower states, in the DFT code (81 atoms): 39 s on one H100.", "RPBE relaxation of a bulk metal in the DFT code (1 atoms): 7 s on 8 vCPUs (AMD EPYC).", "RPBE relaxation of a clean slab, 2 runs (80 atoms): 28 to 1,158 s each on 16 vCPUs (AMD EPYC, Intel Xeon).", "RPBE single point of a clean slab, with the search for lower states, in the DFT code (80 atoms): 595 s on 16 vCPUs (Intel Xeon).", "RPBE states of a free atom in the DFT code (1 atoms): 31 s on 8 vCPUs (AMD EPYC).", "RPBE points that settle a minimum, and its search for lower states, in the DFT code (81 atoms): 48 s on one H100.", "RPBE points that settle a saddle, and its search for lower states, in the DFT code (81 atoms): 46 s on one H100."]}